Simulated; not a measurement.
{"formula": "PtN2S2", "space_group": "C2/m", "property": "point defect", "of": {"defect": "O on N's site"}, "method": {"name": "HSE06 supercell at one k-point, with the atoms held where r²SCAN+rVV10 left them after a search in PBEsol, and corrected for its size", "program": "VASP 6.6.1, with our DFT code for the band gap and the permittivities, and pydefect 0.10.1 for the correction"}, "notes": ["Charges from +1 to −1 were calculated, in a supercell of 60 atoms whose images lie 10.6 Å apart. There, at one mean-value k-point, away from Γ, VASP relaxed ten defect structures with PBEsol, and then, with r²SCAN+rVV10, the best at each charge that the defect held. A relaxation stops, often at its first step in the second functional, once it is predicted to gain under 4 meV more in the first or 8 meV in the second, and that gain is counted. One that runs out of steps may have up to 50 meV left. The size correction (after Kumagai and Oba) uses a static permittivity of 2.9 to 9.4 by axis.", "Only the nearest neighbours are listed, so longer bonds may be left out.", "In such a compound of Pt, HSE06's gap may be too wide as well as too narrow, and the levels' depths err with it.", "The remaining notes are on the crystal's structure and ground state.", "The gap in r²SCAN+rVV10 is typically 20 to 30% too narrow, by our tests."], "caution": "Some of these results are doubtful; see the notes after them.", "structure": {"cell": {"a": 6.117, "b": 3.528, "c": 9.237, "beta": 95.18}, "sites": [["Pt", "2a", 0, 0, 0], ["N", "4i", 0.0416, 0, 0.45], ["S", "4i", 0.3149, 0, 0.8651]], "relaxed_in": "r²SCAN+rVV10", "starting_structure": "a calculated one from the Alexandria database"}, "values": {"host_band_gap_eV": 2.67, "stable_charges": [1, 0], "transition_levels": [{"charges": "+1/0", "above_valence_band_eV": 0.39, "below_conduction_band_eV": 2.28}]}, "ground_state": {"method": "r²SCAN+rVV10", "program": "our DFT code", "energy_above_hull_meV_per_atom": 20, "magnetic_order": "none"}, "notes_on_the_results": {"notes": ["VASP then ran HSE06 on two of the defect's structures and on the perfect cell, with the atoms held. Those are the states that were stable in r²SCAN or might become so, and the hybrid hasn't tested any other charge. The valence-band top is the perfect cell's highest level, moved by r²SCAN's step from its k-point to the true top, and the gap of 2.7 eV is HSE06's by our DFT code. These values leave out spin–orbit coupling, which narrows the ground state's gap by 0.05 eV.", "As the Fermi level rises through the gap, the defect's charge goes from +1 to 0. (+1/0) lies 0.39 eV above the valence-band top and 2.28 eV below the conduction-band bottom. No negative state was found to be stable in the gap.", "Counting from the valence-band top, the study from r²SCAN+rVV10's energies, in the same gap, has (+1/0) at 0.70 eV.", "At a charge of +1, it has 1 N at 1.13 Å, where N had 1 N at 1.09 Å, and lies 1.0 Å off the site, and one N atom has moved 1.1 Å away from the defect's site. At a charge of 0, with one unpaired electron and 98% of the atoms' spin on one N and one O, it has 1 N at 1.17 Å, where N had 1 N at 1.09 Å.", "At a charge of +1, HSE06 leaves a force of 1.9 eV/Å, net of any in the perfect cell, on an atom, so that state might gain up to some tenths of an eV by relaxing.", "At a charge of −1 the extra electrons spread widely from each of the search's usual starting structures that settled in PBEsol, whose conduction band lies too low. So three distorted starting structures were relaxed again at a k-point where that band lies 0.12 eV higher. None gave a settled structure with those electrons localised in the gap. A DX centre isn't ruled out."], "on_the_method": {"known_error": "Twenty donors' levels were 0.13 eV from measured ones on average, but the eight deeper than 0.1 eV were 0.3 off and the worst 1.2."}}, "run_times": {"this_property": ["Our DFT code, r²SCAN single point, 2 runs (5 atoms): 5 s (98 k-points) and 11 s (384 k-points) on 4 vCPUs (AMD EPYC).", "Our DFT code, r²SCAN single point with band energies, 3 runs (5 atoms, 98 k-points): from 5 s (bands at 15 k-points) to 8 s (bands at 165 k-points) on 4 vCPUs (AMD EPYC), summing to 19 s.", "Our DFT code, HSE06 single point with band energies (5 atoms, 98 k-points, bands at 10 k-points): 47 s on 16 vCPUs (AMD EPYC).", "Our DFT code, r²SCAN single point with band energies (5 atoms, 192 k-points, bands at 4 k-points): 6 s on 4 vCPUs (AMD EPYC).", "Our DFT code, r²SCAN DFPT Γ-point phonons, permittivity and Born charges with their ground state (5 atoms, 192 k-points, further k-points of its own for the field's response): 28 s on 16 vCPUs (AMD EPYC).", "pydefect, finite-size charge corrections, 11 runs: 2 to 4 s each on 4 vCPUs, summing to 26 s.", "Its runs, timed or not, include those on the perfect crystal, and the semilocal search for the defect's structures."]}}